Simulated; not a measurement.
{"material": "amorphous SiO₂/largely crystalline HfO₂ with an oxide layer of Al", "family": "dipole layers between amorphous silica and largely crystalline hafnia", "design": {"dopant": "Al", "codopant": null, "share": 50}, "added_cations_1e14_per_cm2": {"Al": 7.26}, "method": "Learned potentials made this structure. NEP89 quenched the two films, and PET-MAD relaxed them, and then, with every mass set to 25 u, melted the middle of the stack at 5000 K, held it at 3200 K for 4.5 ps, cooled it to 1400 K in 9 ps and then to 100 K, and relaxed it. r²SCAN at 500 eV (PAW, Γ point, dipole correction) then relaxed it for up to 12 steps, towards 0.12 eV/Å. Atoms tagged 0 stayed where the potentials put them, and those tagged 2 moved as one body. The undoped stacks' and crystalline oxides' values were calculated beforehand in the DFT code, with the same PAW files. A threshold shift is the vacuum step of a blank, which is the same stack with a layer of HfO₂, less this stack's.", "check_against_measurements": "This method missed its check: for six elements, differences between mean shifts were 0.32 V off, where 0.25 was allowed and predicting no change gives 0.44. That supports a large change's direction, and not its size. The other quantities are unchecked. Measured with Al alone, in other stacks: +40 mV for each 10¹⁴/cm² (Suarez-Segovia et al., IEEE Electron Device Letters), and +0.12 V for 0.56 nm of its oxide (Zheng et al., IEEE Transactions on Electron Devices, 2022).", "limits": "There is no silicon channel, gate metal or fixed charge, and the layer was put at the interface by hand. The potentials have no explicit long-range electrostatics. PET-MAD's energies favour large dipoles more than r²SCAN's do, so it probably exaggerates differences between layers. The slab's free faces can set its gap. The melt's height is fixed by an assumed volume for each oxide, which the added thickness mostly repeats.", "note": "This is one small glass. Its step scatters from glass to glass by 0.6 to 1.2 V, depending on the layer, so only the mean of many is a prediction. A state's shares are as the DFT code divides it among the atoms, and another division would give other shares.", "zero_of_the_shifts": "The blank only adds HfO₂ to HfO₂, which should shift nothing, yet its vacuum step lies 0.26 ± 0.05 V from that of the stack with no layer, for an unknown cause. So the zero of these shifts is unsure by about that much, and those from the blank were mostly more negative than the measured ones.", "threshold_shift_of_all_cells_V": {"mean": 0.183, "standard_error": 0.08, "cells": 128, "mean_from_the_stack_with_no_layer": 0.448}, "r2SCAN": {"vacuum_step_hafnia_less_silica_eV": -2.656, "slab_gap_eV": 3.843, "highest_filled_state_shares": {"Si": 0.03, "O": 0.96, "Hf": 0.0, "Al": 0.01}, "lowest_empty_state_shares": {"Si": 0.0, "O": 0.39, "Hf": 0.61, "Al": 0.0}, "threshold_shift_V": 1.03, "largest_force_left_eV_per_angstrom": 0.388, "dopants": {"Al": {"effective_coordination_number": 4.1, "oxygen_bond_angstrom": 1.782, "share_of_its_oxygens_on_Si": 0.24, "share_of_its_oxygens_on_Hf": 0.57}}, "Si_O_Si_bridges": 44, "oxygens_on_one_Si": 8, "O_O_bonds": 0}, "structure_from_the_learned_potentials": {"cell_angstrom": [10.5, 10.5, 29.0], "elements": "Si Si O O Si O O Si O Si Si Si O O O O Si Si O O O O Si O O O O O Si O Si O O O O O Si O Si O Si O O O O O O O O O Si O Si Si Si Si O Si O O O O O Si Si O O O O O O Si O O O O O O Hf O O O O O Hf O O Hf O Hf O O Hf O O O Hf Hf O Hf Hf O O Hf O O O O Hf Hf O Hf Hf Hf O O O O Hf O O O O O O O Hf O Hf Hf O O Hf O O O O Hf Hf Hf O Hf O O O Al Al Al O O Al Al O O Al O O O O O O Al O Al", "tags": "10011110111001011101001010100101101010011100011111101000111000010011101011221221211222222111112112122221121222212121111222111111212221212121112211111111111111111111", "positions_angstrom": [[8.27, 2.391, 11.772], [10.06, 7.42, 6.589], [2.42, 7.739, 7.727], [3.689, 8.084, 10.026], [0.693, 0.098, 14.203], [0.597, 3.521, 9.716], [6.109, 5.458, 10.502], [6.4, 3.985, 7.135], [5.491, 10.346, 10.825], [2.414, 1.72, 12.226], [8.988, 1.291, 15.955], [7.18, 6.887, 6.282], [9.618, 8.591, 7.641], [3.899, 9.124, 12.426], [2.889, 2.609, 8.651], [0.698, 9.447, 10.256], [0.447, 3.617, 11.341], [7.449, 4.788, 9.895], [6.654, 5.325, 6.193], [10.373, 5.032, 11.918], [2.307, 5.9, 5.932], [6.117, 7.909, 5.552], [4.84, 5.05, 11.436], [0.992, 3.598, 7.125], [3.996, 4.203, 10.334], [8.722, 7.001, 5.723], [9.798, 7.682, 11.59], [6.251, 1.048, 8.699], [8.091, 9.01, 8.005], [5.035, 4.198, 12.779], [3.432, 8.661, 8.577], [2.092, 0.933, 10.853], [1.571, 1.267, 13.535], [0.709, 1.144, 8.573], [3.971, 1.314, 12.518], [4.889, 4.062, 7.705], [9.202, 6.196, 11.773], [2.571, 5.163, 8.406], [4.986, 8.916, 6.177], [1.855, 7.662, 11.855], [1.56, 0.138, 9.554], [0.448, 9.515, 13.032], [0.806, 8.001, 5.685], [0.138, 6.085, 7.35], [6.625, 2.439, 6.554], [6.014, 10.35, 13.424], [7.769, 0.991, 11.126], [7.711, 3.454, 10.724], [9.898, 2.439, 11.781], [8.58, 5.866, 10.293], [3.429, 7.814, 11.585], [2.778, 10.134, 8.57], [0.573, 8.625, 11.674], [1.266, 2.675, 8.46], [3.678, 4.028, 8.772], [6.469, 0.862, 7.074], [5.744, 6.161, 14.667], [4.845, 10.445, 12.3], [7.721, 2.751, 13.233], [7.447, 4.266, 8.334], [7.717, 10.283, 7.018], [4.834, 8.659, 7.783], [3.55, 8.438, 5.49], [6.831, 0.26, 10.027], [1.484, 5.181, 7.18], [7.299, 7.582, 7.768], [1.902, 3.253, 12.011], [7.73, 9.508, 9.498], [9.708, 0.541, 14.733], [5.354, 0.035, 6.15], [4.164, 6.445, 11.935], [2.321, 7.546, 6.112], [10.411, 0.974, 19.704], [2.522, 2.118, 17.659], [3.733, 4.281, 23.459], [6.179, 7.775, 23.506], [2.572, 0.776, 19.848], [6.498, 6.024, 21.694], [7.615, 0.776, 21.974], [7.834, 9.573, 18.032], [3.778, 6.02, 21.498], [0.746, 4.696, 15.752], [8.093, 7.767, 19.753], [9.032, 9.523, 21.497], [7.616, 4.275, 21.98], [8.986, 7.776, 23.455], [3.732, 0.776, 23.449], [2.367, 7.773, 21.976], [6.174, 0.771, 23.499], [6.655, 7.822, 17.983], [4.486, 8.626, 15.144], [5.455, 9.581, 17.586], [9.19, 9.687, 19.439], [9.83, 1.233, 17.355], [8.98, 0.778, 23.451], [5.21, 7.769, 19.451], [1.561, 7.612, 17.926], [10.28, 6.023, 23.083], [10.364, 6.683, 18.217], [2.367, 4.275, 21.98], [5.032, 9.521, 23.078], [6.497, 2.526, 21.692], [1.252, 9.524, 21.696], [6.29, 4.243, 17.468], [5.067, 2.322, 17.584], [6.178, 4.27, 23.51], [7.485, 2.683, 18.005], [9.026, 2.529, 21.498], [5.029, 6.022, 23.086], [2.364, 0.775, 21.978], [3.777, 2.531, 21.499], [8.987, 5.876, 19.317], [7.618, 7.773, 21.98], [3.776, 2.54, 19.346], [1.248, 6.023, 21.689], [9.76, 4.125, 18.166], [5.12, 4.305, 19.104], [0.326, 9.25, 18.4], [9.078, 2.572, 19.296], [8.984, 4.281, 23.456], [3.78, 9.521, 21.493], [1.247, 2.524, 21.689], [4.191, 0.492, 15.685], [2.62, 7.711, 19.688], [2.73, 4.214, 19.898], [2.566, 5.69, 17.727], [1.233, 0.608, 18.203], [7.851, 0.844, 19.811], [10.279, 9.523, 23.085], [3.894, 5.923, 19.231], [0.929, 7.771, 23.506], [0.923, 0.775, 23.507], [5.029, 2.524, 23.085], [5.118, 0.766, 19.597], [0.927, 4.271, 23.506], [8.021, 4.203, 19.99], [3.736, 7.774, 23.448], [4.093, 9.517, 19.362], [10.278, 2.524, 23.083], [6.046, 9.835, 15.286], [7.473, 5.896, 17.988], [6.566, 0.812, 18.171], [6.503, 9.522, 21.686], [9.026, 6.026, 21.497], [7.168, 8.103, 15.722], [7.44, 6.601, 14.647], [7.689, 3.683, 14.656], [2.39, 4.868, 16.031], [8.329, 5.219, 15.479], [8.193, 6.286, 13.055], [3.792, 2.036, 16.359], [4.735, 4.597, 14.448], [7.415, 0.775, 16.089], [3.362, 5.749, 14.865], [9.732, 4.416, 16.382], [2.562, 7.779, 16.248], [3.514, 3.509, 15.53], [5.078, 6.397, 17.275], [2.786, 9.711, 17.814], [6.11, 3.744, 15.476], [1.488, 10.191, 15.566], [3.094, 9.503, 15.95], [8.956, 2.897, 15.658], [4.342, 6.954, 15.637]]}, "structure_after_r2SCAN": {"cell_angstrom": [10.5, 10.5, 29.0], "elements": "Si Si O O Si O O Si O Si Si Si O O O O Si Si O O O O Si O O O O O Si O Si O O O O O Si O Si O Si O O O O O O O O O Si O Si Si Si Si O Si O O O O O Si Si O O O O O O Si O O O O O O Hf O O O O O Hf O O Hf O Hf O O Hf O O O Hf Hf O Hf Hf O O Hf O O O O Hf Hf O Hf Hf Hf O O O O Hf O O O O O O O Hf O Hf Hf O O Hf O O O O Hf Hf Hf O Hf O O O Al Al Al O O Al Al O O Al O O O O O O Al O Al", "tags": "10011110111001011101001010100101101010011100011111101000111000010011101011221221211222222111112112122221121222212121111222111111212221212121112211111111111111111111", "positions_angstrom": [[8.404, 2.293, 11.685], [10.06, 7.42, 6.589], [2.42, 7.739, 7.727], [3.783, 8.002, 9.98], [0.811, -0.101, 14.119], [0.642, 3.5, 9.729], [6.243, 5.361, 10.534], [6.4, 3.985, 7.135], [5.485, 10.289, 10.777], [2.48, 1.62, 12.233], [9.03, 0.852, 15.791], [7.18, 6.887, 6.282], [9.618, 8.591, 7.641], [3.878, 8.993, 12.382], [2.889, 2.609, 8.651], [0.789, 9.381, 10.214], [0.554, 3.527, 11.346], [7.57, 4.747, 9.869], [6.654, 5.325, 6.193], [10.501, 4.961, 11.858], [2.307, 5.9, 5.932], [6.117, 7.909, 5.552], [4.952, 4.934, 11.407], [0.992, 3.598, 7.125], [4.019, 4.224, 10.306], [8.722, 7.001, 5.723], [9.906, 7.619, 11.492], [6.251, 1.048, 8.699], [8.091, 9.01, 8.005], [5.136, 3.869, 12.585], [3.432, 8.661, 8.577], [2.133, 0.888, 10.846], [1.636, 1.143, 13.538], [0.709, 1.144, 8.573], [4.02, 1.158, 12.553], [4.889, 4.062, 7.705], [9.358, 6.117, 11.624], [2.571, 5.163, 8.406], [4.986, 8.916, 6.177], [1.948, 7.421, 11.69], [1.571, 0.134, 9.537], [0.753, 9.291, 12.969], [0.806, 8.001, 5.685], [0.138, 6.085, 7.35], [6.625, 2.439, 6.554], [6.055, 10.039, 13.332], [7.81, 0.945, 11.045], [7.965, 3.434, 10.674], [10.03, 2.319, 11.776], [8.717, 5.838, 10.155], [3.524, 7.654, 11.518], [2.778, 10.134, 8.57], [0.732, 8.472, 11.569], [1.266, 2.675, 8.46], [3.678, 4.028, 8.772], [6.469, 0.862, 7.074], [6.12, 5.529, 14.422], [4.863, 10.287, 12.256], [7.812, 2.56, 13.141], [7.447, 4.266, 8.334], [7.717, 10.283, 7.018], [4.834, 8.659, 7.783], [3.55, 8.438, 5.49], [6.825, 0.221, 9.993], [1.484, 5.181, 7.18], [7.299, 7.582, 7.768], [2.003, 3.165, 12.036], [7.721, 9.464, 9.499], [9.772, 0.211, 14.524], [5.354, 0.035, 6.15], [4.331, 6.345, 11.961], [2.321, 7.546, 6.112], [10.666, 0.268, 19.401], [2.678, 1.478, 17.389], [3.972, 3.586, 23.147], [6.417, 7.081, 23.195], [2.776, 0.044, 19.509], [6.737, 5.329, 21.383], [7.854, 0.081, 21.663], [7.996, 8.924, 17.784], [4.016, 5.326, 21.187], [1.014, 3.964, 15.47], [8.372, 7.084, 19.451], [9.271, 8.828, 21.186], [7.854, 3.58, 21.669], [9.225, 7.081, 23.144], [3.971, 0.082, 23.138], [2.606, 7.078, 21.665], [6.412, 0.076, 23.188], [6.822, 7.195, 17.763], [4.516, 7.979, 15.021], [5.6, 8.962, 17.365], [9.397, 9.025, 19.147], [9.914, 0.599, 17.154], [9.219, 0.083, 23.139], [5.434, 7.142, 19.265], [1.594, 6.884, 17.464], [10.519, 5.328, 22.772], [10.375, 5.855, 17.532], [2.606, 3.58, 21.669], [5.27, 8.827, 22.766], [6.736, 1.831, 21.381], [1.491, 8.829, 21.385], [6.566, 3.477, 17.419], [5.233, 1.645, 17.334], [6.416, 3.576, 23.198], [7.701, 1.928, 17.828], [9.264, 1.834, 21.187], [5.268, 5.327, 22.774], [2.602, 0.081, 21.667], [4.015, 1.837, 21.188], [9.173, 5.176, 18.999], [7.857, 7.078, 21.668], [3.924, 1.867, 19.055], [1.486, 5.328, 21.378], [10.028, 3.454, 17.985], [5.253, 3.666, 18.866], [0.492, 8.512, 18.133], [9.363, 1.85, 19.022], [9.223, 3.586, 23.144], [4.019, 8.826, 21.182], [1.485, 1.829, 21.377], [4.24, -0.146, 15.439], [2.785, 7.029, 19.364], [2.878, 3.549, 19.581], [2.748, 5.116, 17.377], [1.416, -0.111, 17.797], [8.087, 0.156, 19.565], [10.518, 8.828, 22.774], [4.055, 5.345, 18.922], [1.167, 7.077, 23.194], [1.162, 0.081, 23.196], [5.268, 1.829, 22.774], [5.3, 0.097, 19.38], [1.166, 3.577, 23.195], [8.169, 3.536, 19.649], [3.975, 7.08, 23.137], [4.233, 8.846, 19.048], [10.516, 1.83, 22.772], [6.056, 9.314, 15.116], [7.613, 5.242, 17.738], [6.732, 0.125, 17.99], [6.742, 8.828, 21.375], [9.265, 5.331, 21.186], [7.211, 7.567, 15.552], [7.73, 6.19, 14.472], [7.916, 3.366, 14.601], [2.634, 4.27, 15.723], [8.693, 4.858, 15.235], [8.352, 6.172, 12.876], [3.928, 1.422, 16.095], [4.988, 4.001, 14.29], [7.501, 0.206, 15.881], [3.691, 5.232, 14.741], [10.032, 4.085, 16.249], [2.015, 7.378, 15.703], [3.758, 2.905, 15.25], [5.204, 5.942, 17.071], [2.947, 8.943, 17.472], [6.342, 3.266, 15.426], [1.576, 9.982, 15.523], [3.05, 8.862, 15.623], [9.046, 2.483, 15.643], [4.856, 6.33, 15.355]]}, "run_times": ["melt and quench of 2 cells with the learned potential PET-MAD, 64 runs (164 atoms): 2,243 to 5,578 s each on 4 vCPUs (AMD EPYC, Intel Xeon).", "r²SCAN relaxation, 128 runs (164 atoms): 92 to 671 s each on 16 vCPUs (AMD EPYC, Intel Xeon).", "HSE06 single point, 4 runs (164 atoms): 344 to 856 s each on 16 vCPUs (AMD EPYC, Intel Xeon)."]}